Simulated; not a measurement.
{"formula": "Ca2Pt4AlSn3", "space_group": "P-4m2", "property": "optical response and colour of a metal", "method": {"name": "r²SCAN", "program": "dft", "known_error": "In our tests on 21 metals, its reflectance near 633 nm missed the measured one by 4 percentage points in the median, but by 19 to 28 in copper, TiN and AuAl₂, and in an earlier test by 38 in VN."}, "notes": ["The spectrum is that of independent particles, without local fields or spin–orbit coupling. The free electrons' damping isn't calculated, but taken as 0.1 eV. The transitions between bands are smeared by 0.1 eV, and their lifetimes, which would smooth peaks and dips, are left out.", "A reflectance is a flat surface's at normal incidence, and the colour is that of its mirror reflection in daylight. They and ε are means over polarisations. The film is free-standing and has that mean ε, and the sunlight is AM1.5G. The sphere is far smaller than the wavelength, and a value for a range is a mean over photon energy.", "The lowest plasmon is taken as the first energy at which ε₁ rises through zero with an ε₂ under 2, or under 5 if that zero is sharp. The strongest peak of energy loss can lie far higher. Over 8 eV ε₁ often grazes zero, so the plasmon can be many eV wide, and another zero could have counted. Its energy hasn't been tested against measurement."], "structure": {"cell": {"a": 4.406, "c": 11.004}, "sites": [["Ca", "2g", 0, 0.5, 0.2518], ["Pt", "1a", 0, 0, 0], ["Pt", "1b", 0.5, 0.5, 0], ["Pt", "2g", 0, 0.5, 0.6281], ["Al", "1c", 0.5, 0.5, 0.5], ["Sn", "1d", 0, 0, 0.5], ["Sn", "2g", 0, 0.5, 0.8654]], "relaxed_in": "r²SCAN", "starting_structure": "a calculated one from the Alexandria database"}, "values": {"unscreened_plasma_energy_of_free_electrons_eV": 4.65, "least_unscreened_plasma_energy_over_polarisations_eV": 2.69, "polarisation_of_plasmon_and_onset": "across c", "lowest_plasmon_eV": 12.83, "interband_onset_eV": null, "reflectance_percent": {"450 nm": 48, "550 nm": 56, "633 nm": 66, "650 nm": 67}, "permittivity_at_633_nm": {"ε1": -9.6, "ε2": 9.3}, "interband_ε2": {"0.5 eV": 89, "0.75 eV": 69, "1 eV": 32, "1.25 eV": 22, "1.5 eV": 17, "2 eV": 8.6, "3 eV": 6.6, "5 eV": 6.6}, "plasmonic_quality_−ε1/ε2_at_633_nm": 1.0, "colour_CIELAB": {"L*": 80, "a*": 4, "b*": 9, "C*": 10}, "sunlight_absorbed_by_an_opaque_piece_percent": 34, "daylight_through_a_10_nm_film_percent": 44, "width_of_hyperbolic_range_eV": 0.0, "absorption_of_a_small_sphere_in_water_um2_per_um3": {"400 to 700 nm": 30, "700 to 1350 nm": 5.2}, "mean_interband_ε2_from_800_to_2500_nm": 41}, "ground_state": {"method": "r²SCAN", "program": "dft", "energy_above_hull_meV_per_atom": 93, "magnetic_order": "none"}, "notes_on_the_results": {"notes": ["The free electrons' plasma energy is 4.65 eV (5.4 across c and 2.7 along c). The plasmon is given for light polarised across c, where the crystal conducts best. That polarisation's ε₁ first rises through zero at 2.40 eV, but with an ε₂ of 8.9 that is too damped to count as a plasmon. The lowest zero that is sharp, or has little loss, is the plasmon at 12.83 eV. By axis, the lowest plasmons are: none under 8 eV (a zero at 2.40 eV is too damped) across c and 3.03 eV (a zero at 0.15 eV is too damped) along c.", "For light polarised across c, the ε₂ of the transitions between bands is already over 1 at 0.3 eV, the lowest energy that is looked at, so no onset is given. A clear window, in which it stays under 1 just above the plasmon, is looked for only where the plasmon lies under 5 eV.", "At 633 nm, by axis, ε is −6.1 + 8.9i across c and −17 + 10i along c. Depending on the polarisation, it reflects 59% across c and 79% along c, a contrast of 20 points.", "The absorption of a small sphere of it in water has no strong, clear peak between 0.5 and 5 eV, but rises to 65 μm² per μm³ by 5 eV. The sphere's plasmon needs ε₁ near −3.5 and a small ε₂.", "From 3.03 eV to 3.84 eV, ε₁ is negative for one polarisation and positive for another, and that is the widest of several such stretches. But to count as hyperbolic it has to be larger in size than ε₂ in both, and no such range is 0.05 eV wide. Within that stretch it comes nearest at 3.09 eV, where ε is −1.9 + 7.9i across c and 0.86 + 3.6i along c."]}, "run_times": {"this_property": ["r²SCAN single point with independent-particle optics (10 atoms, 294 k-points, 147-point k-mesh for the optics, 164 bands, k·p interpolation between the k-points): 3.4 min on 4 vCPUs (Intel Xeon)."]}}